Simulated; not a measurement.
{"material": "R-3 Mo₃Te₄(01-12) on R-3m PtTe(0001)", "family": "joints between two conductors", "design": {"substrate": "PtTe", "film": "Mo3Te4", "fit": 1}, "method": "One abrupt interface between two stoichiometric slabs in vacuum, at 0 K, with the film strained to the substrate. Indices are on the axes of each space group's standard setting. Each crystal was relaxed beforehand in r²SCAN+rVV10 in VASP. The learned potential PET-MAD ranked its faces and endings, and with D3 chose the arrangement, and but for magnetic metals and some other magnets set the film's thinning and inner displacements and each slab's far face, which DFT holds as they are. r²SCAN+rVV10 in our DFT code (PAW, 480 eV, dipole correction) relaxed up to 6 Å on each side of the interface, and the same atoms of each slab alone, for up to three pairs of endings. The values are those of the pair with the highest work of separation less the cost of its two cuts, which is the potential's less what the bare slabs gain in DFT.", "check_against_measurements": {"summary": "The works were compared with published values for 30 pairs. The 6 pairs of solid elements, whose values rest on estimated surface energies, were 0.27 J/m² off (root mean square), but the 24 of a metal on a carbide, nitride or boride, mostly measured as liquid drops and then raised by 28% (the median by which the solid metals' calculated surface energies exceed their liquids' measured surface tensions), were 1.3 J/m² too high on average, and their differences hardly beat predicting none (1.15 against 1.26 J/m²). The work functions of 41 faces, nearly all of elements, were 0.31 eV off, and 0.11 eV too low on average. Works between other compounds, and the distance, are unchecked. About a fifth of the library was added after this comparison: most of its magnets, ordered alloys and semimetals, every crystal of over 24 atoms, and those with Pr, Nd or a noble gas.", "properties": {"work of separation": {"bar": "missed, with an error in a change of 1.18 J/m², against a bar of 0.45 and 1.44 for predicting no change", "least_change_taken_as_resolved": "1.45 J/m²"}, "contact potential": {"bar": "missed, with an error in a change of 0.41 eV, against a bar of 0.30 and 0.82 for predicting no change", "least_change_taken_as_resolved": "0.45 eV"}}}, "warnings": ["Nothing tests how far the two crystals would react in time, or whether this interface could be grown. Other faces, endings or oxygen contents can give very different values."], "substrate": {"formula": "PtTe", "space_group": "R-3m", "lattice_lengths_A": [3.96, 3.96, 20.328], "face": "(0001)", "cells_in_the_ending": 1, "outer_planes_before_relaxing": "Te, Pt at 1.2 Å, Pt at 2.7 Å", "on_the_relaxed_bare_face": "each element's outermost atom lies at a depth of 0.0 Å for Te and 1.2 Å for Pt", "bare_work_function_eV": 4.76}, "film": {"formula": "Mo3Te4", "space_group": "R-3", "lattice_lengths_A": [10.278, 10.278, 11.773], "face": "(01-12)", "cells_in_the_ending": 1, "outer_planes_before_relaxing": "Te, Te at 0.4 Å, Mo at 1.2 Å, Mo at 1.8 Å (the cut goes through a plane of Te₂, and leaves it partly filled, with Te)", "on_the_relaxed_bare_face": "each element's outermost atom lies at a depth of 0.0 Å for Te and 1.2 Å for Mo", "note": "The lattice lengths are the unstrained crystal's, and the bare levels the strained film's.", "bare_work_function_eV": 5.24}, "fit": "2 cells of Mo₃Te₄(01-12) on 11 of PtTe(0001), with [2-1-10] along [41-50], in 149.4 Å² and 172 atoms; the film is strained by +3.9% and −1.7% in the plane and −1.0% along its normal", "values": {"work_of_separation_J_per_m2": 0.27, "shortest_distance_across_A": 3.28, "contact_potential_eV": 0.48}, "standard_errors": {}, "definitions": {"work_of_separation_J_per_m2": "The energy to part the interface into two relaxed slabs, with the film still strained.", "shortest_distance_across_A": "The shortest distance between an atom of the substrate and one of the film.", "contact_potential_eV": "The film's work function less the substrate's, on the bare faces that join."}, "search": ["the learned potential PET-MAD, with D3's dispersion, relaxed 32 placings, and has a work of separation of 0.28 J/m² for this one", "PtTe ends, before relaxing and in one cell of its face, in Te, Pt at 1.2 Å, Pt at 2.7 Å", "Mo₃Te₄ ends, before relaxing and in one cell of its face, in Te, Te at 0.4 Å, Mo at 1.2 Å, Mo at 1.8 Å (the cut goes through a plane of Te₂, and leaves it partly filled, with Te)"], "other_endings": [], "bonding": "shortest distance across 3.28 Å (Te–Te, the film's atom first); contacts within 1.17 times their covalent radii and 0.7 Å of both atoms' shortest: none", "structure": {"cell_A": [[-1.98, 10.288, 0.0], [-13.86, -3.429, 0.0], [0.0, 0.0, 43.2]], "symbols": "Te Pt Pt Te Te Pt Pt Te Te Pt Pt Te Te Pt Pt Te Te Pt Pt Te Te Pt Pt Te Te Pt Pt Te Te Pt Pt Te Te Pt Pt Te Te Pt Pt Te Te Pt Pt Te Te Pt Pt Te Te Pt Pt Te Te Pt Pt Te Te Pt Pt Te Te Pt Pt Te Te Pt Pt Te Te Pt Pt Te Te Pt Pt Te Te Pt Pt Te Te Pt Pt Te Te Pt Pt Te Te Te Mo Mo Te Te Mo Mo Te Te Mo Mo Te Te Te Te Mo Mo Te Te Mo Mo Te Te Mo Mo Te Te Te Te Mo Mo Te Te Mo Mo Te Te Mo Mo Te Te Te Te Mo Mo Te Te Mo Mo Te Te Mo Mo Te Te Te Te Mo Mo Te Te Mo Mo Te Te Mo Mo Te Te Te Te Mo Mo Te Te Mo Mo Te Te Mo Mo Te Te", "substrate_atoms": 88, "positions_from_the_learned_potential_A": [[-9.91, 3.43, 7.37], [-11.89, 2.28, 8.61], [-9.9, 1.14, 10.09], [-11.88, 0.0, 11.35], [-11.9, 2.34, 14.09], [-9.94, 1.15, 15.31], [-9.91, 3.4, 16.82], [-11.89, 2.3, 18.11], [-11.89, 6.86, 7.37], [-13.87, 5.71, 8.61], [-11.88, 4.57, 10.09], [-13.86, 3.43, 11.35], [-13.86, 5.74, 14.11], [-11.89, 4.61, 15.37], [-11.86, 6.9, 16.86], [-13.85, 5.72, 18.05], [-5.95, 3.43, 7.37], [-7.93, 2.28, 8.61], [-5.94, 1.14, 10.09], [-7.92, 0.0, 11.35], [-7.95, 2.27, 14.03], [-5.95, 1.17, 15.25], [-5.94, 3.41, 16.8], [-7.91, 2.29, 18.07], [-7.93, 6.86, 7.37], [-9.91, 5.71, 8.61], [-7.92, 4.57, 10.09], [-9.9, 3.43, 11.35], [-9.9, 5.71, 14.09], [-7.93, 4.52, 15.31], [-7.91, 6.79, 16.77], [-9.89, 5.7, 18.05], [-7.93, -0.0, 7.37], [-9.91, -1.15, 8.61], [-9.9, 8.0, 10.09], [-11.88, 6.86, 11.35], [-9.9, -1.14, 14.09], [-9.88, 8.01, 15.32], [-7.93, 0.05, 16.74], [-9.84, -1.06, 18.12], [-1.99, 3.43, 7.37], [-3.97, 2.28, 8.61], [-1.98, 1.14, 10.09], [-3.96, 0.0, 11.35], [-3.94, 2.29, 14.04], [-1.96, 1.16, 15.3], [-1.98, 3.44, 16.81], [-3.95, 2.27, 18.05], [-3.97, 6.86, 7.37], [-5.95, 5.71, 8.61], [-3.96, 4.57, 10.09], [-5.94, 3.43, 11.35], [-5.95, 5.69, 14.06], [-3.96, 4.56, 15.32], [-3.97, 6.83, 16.8], [-5.94, 5.69, 18.07], [-3.97, -0.0, 7.37], [-5.95, -1.15, 8.61], [-5.94, 8.0, 10.09], [-7.92, 6.86, 11.35], [-5.93, -1.15, 14.03], [-5.94, 7.99, 15.29], [-3.97, 0.03, 16.71], [-5.97, -1.17, 17.87], [-11.89, -0.0, 7.37], [-13.87, -1.15, 8.61], [-11.88, -2.29, 10.09], [-0.0, 0.0, 11.35], [-13.83, -1.13, 14.08], [-11.86, -2.26, 15.36], [-11.88, 0.02, 16.86], [-13.88, -1.14, 18.09], [-13.87, 3.43, 7.37], [-1.99, 5.71, 8.61], [-13.86, 1.14, 10.09], [-1.98, 3.43, 11.35], [-1.97, 5.71, 14.09], [-13.85, 1.14, 15.35], [-13.86, 3.42, 16.84], [-1.99, 5.72, 18.08], [-1.99, 10.29, 7.37], [-3.97, 9.14, 8.61], [-1.98, 8.0, 10.09], [-3.96, 6.86, 11.35], [-3.95, 9.15, 14.07], [-1.98, 8.0, 15.34], [-13.85, -3.41, 16.8], [-3.99, 9.15, 17.96], [-8.54, -1.36, 35.83], [-12.4, -0.75, 35.41], [-12.59, 7.65, 34.57], [-10.13, -0.18, 33.96], [-10.94, 5.63, 33.73], [-14.6, 6.06, 33.55], [-8.48, -2.01, 33.13], [-12.21, -1.54, 32.75], [-8.05, 0.73, 32.43], [-11.82, 1.25, 32.31], [-12.46, 6.95, 31.87], [-10.11, -0.76, 31.3], [-9.13, 3.9, 31.02], [-13.04, 4.44, 30.61], [-10.17, 7.66, 30.46], [-12.15, -2.11, 30.07], [-11.17, 2.54, 29.81], [-10.73, 5.13, 29.19], [-9.48, 0.53, 28.84], [-13.24, 1.08, 28.76], [-9.08, 3.24, 28.34], [-12.79, 3.77, 27.98], [-8.64, 5.93, 27.55], [-12.4, 6.48, 27.48], [-11.15, 1.87, 27.12], [-10.71, 4.47, 26.51], [-7.79, -1.12, 26.17], [-11.68, -0.64, 25.83], [-8.85, 2.54, 25.68], [-12.74, 3.11, 25.29], [-11.77, 7.76, 24.99], [-9.44, 0.07, 24.29], [-10.01, 5.74, 24.02], [-13.84, 6.24, 23.93], [-7.72, -1.74, 23.5], [-11.45, -1.31, 23.2], [-7.35, 0.89, 22.58], [-10.97, 1.29, 22.37], [-11.74, 7.09, 22.4], [-9.37, -0.79, 21.61], [-9.46, 7.63, 20.89], [-11.58, -2.23, 20.64], [-1.61, 0.35, 35.83], [-5.47, 0.97, 35.41], [-5.66, 9.37, 34.57], [-3.2, 1.54, 33.96], [-4.01, 7.34, 33.73], [-7.67, 7.78, 33.55], [-1.55, -0.3, 33.13], [-5.28, 0.18, 32.75], [-1.12, 2.44, 32.43], [-4.89, 2.97, 32.31], [-5.53, 8.66, 31.87], [-3.18, 0.95, 31.3], [-2.2, 5.61, 31.02], [-6.11, 6.16, 30.61], [-3.24, 9.37, 30.46], [-5.22, -0.4, 30.07], [-4.24, 4.25, 29.81], [-3.8, 6.85, 29.19], [-2.55, 2.24, 28.84], [-6.31, 2.8, 28.76], [-2.15, 4.96, 28.34], [-5.86, 5.48, 27.98], [-1.71, 7.64, 27.55], [-5.47, 8.19, 27.48], [-4.22, 3.59, 27.12], [-3.78, 6.18, 26.51], [-0.84, 0.58, 26.26], [-4.81, 1.08, 25.87], [-1.91, 4.28, 25.7], [-5.81, 4.83, 25.29], [-4.86, 9.49, 25.04], [-2.52, 1.79, 24.43], [-3.09, 7.47, 24.06], [-6.93, 7.99, 23.94], [-0.77, -0.02, 23.6], [-4.52, 0.44, 23.23], [-14.23, -0.76, 22.78], [-4.05, 3.06, 22.52], [-4.81, 8.86, 22.47], [-2.35, 1.05, 21.79], [-2.56, 9.37, 20.95], [-4.44, -0.31, 20.62]], "relaxed_positions_A": [[-9.91, 3.43, 7.37], [-11.89, 2.28, 8.61], [-9.9, 1.14, 10.09], [-11.88, 0.0, 11.35], [-11.91, 2.32, 14.11], [-9.94, 1.16, 15.34], [-9.92, 3.42, 16.84], [-11.89, 2.29, 18.12], [-11.89, 6.86, 7.37], [-13.87, 5.71, 8.61], [-11.88, 4.57, 10.09], [-13.86, 3.43, 11.35], [-13.88, 5.72, 14.12], [-11.9, 4.6, 15.39], [-11.87, 6.89, 16.87], [-13.87, 5.72, 18.03], [-5.95, 3.43, 7.37], [-7.93, 2.28, 8.61], [-5.94, 1.14, 10.09], [-7.92, 0.0, 11.35], [-7.97, 2.29, 14.07], [-5.97, 1.17, 15.28], [-5.95, 3.42, 16.83], [-7.93, 2.31, 18.1], [-7.93, 6.86, 7.37], [-9.91, 5.71, 8.61], [-7.92, 4.57, 10.09], [-9.9, 3.43, 11.35], [-9.92, 5.72, 14.12], [-7.95, 4.55, 15.35], [-7.91, 6.81, 16.81], [-9.9, 5.7, 18.06], [-7.93, -0.0, 7.37], [-9.91, -1.15, 8.61], [-9.9, 8.0, 10.09], [-11.88, 6.86, 11.35], [-9.9, -1.15, 14.13], [-9.88, 8.02, 15.36], [-7.93, 0.07, 16.78], [-9.88, -1.07, 18.1], [-1.99, 3.43, 7.37], [-3.97, 2.28, 8.61], [-1.98, 1.14, 10.09], [-3.96, 0.0, 11.35], [-3.97, 2.3, 14.08], [-1.97, 1.16, 15.32], [-1.98, 3.44, 16.82], [-3.95, 2.29, 18.05], [-3.97, 6.86, 7.37], [-5.95, 5.71, 8.61], [-3.96, 4.57, 10.09], [-5.94, 3.43, 11.35], [-5.96, 5.69, 14.1], [-3.98, 4.56, 15.35], [-3.97, 6.84, 16.83], [-5.94, 5.7, 18.1], [-3.97, -0.0, 7.37], [-5.95, -1.15, 8.61], [-5.94, 8.0, 10.09], [-7.92, 6.86, 11.35], [-5.94, -1.15, 14.06], [-5.95, 7.99, 15.33], [-3.98, 0.04, 16.73], [-5.97, -1.14, 17.91], [-11.89, -0.0, 7.37], [-13.87, -1.15, 8.61], [-11.88, -2.29, 10.09], [-0.0, 0.0, 11.35], [-13.85, -1.13, 14.11], [-11.88, -2.28, 15.37], [-11.89, 0.01, 16.86], [-13.88, -1.13, 18.1], [-13.87, 3.43, 7.37], [-1.99, 5.71, 8.61], [-13.86, 1.14, 10.09], [-1.98, 3.43, 11.35], [-1.99, 5.71, 14.11], [-13.86, 1.14, 15.36], [-13.87, 3.42, 16.85], [-1.99, 5.72, 18.1], [-1.99, 10.29, 7.37], [-3.97, 9.14, 8.61], [-1.98, 8.0, 10.09], [-3.96, 6.86, 11.35], [-3.97, 9.14, 14.1], [-1.99, 8.0, 15.37], [-13.86, -3.4, 16.82], [-4.01, 9.17, 17.97], [-8.43, -1.36, 35.95], [-12.29, -0.75, 35.53], [-12.48, 7.65, 34.69], [-10.03, -0.18, 34.09], [-10.84, 5.63, 33.86], [-14.49, 6.06, 33.67], [-8.37, -2.01, 33.25], [-12.1, -1.54, 32.88], [-7.94, 0.73, 32.56], [-11.71, 1.26, 32.44], [-12.35, 6.95, 32.0], [-10.0, -0.76, 31.43], [-9.02, 3.9, 31.14], [-12.93, 4.45, 30.74], [-10.06, 7.66, 30.59], [-12.04, -2.11, 30.19], [-11.06, 2.54, 29.93], [-10.62, 5.14, 29.31], [-9.37, 0.53, 28.97], [-13.13, 1.08, 28.89], [-8.98, 3.25, 28.46], [-12.68, 3.77, 28.1], [-8.53, 5.93, 27.67], [-12.29, 6.48, 27.6], [-11.04, 1.88, 27.25], [-10.6, 4.47, 26.63], [-7.75, -1.18, 26.27], [-11.65, -0.65, 25.94], [-8.76, 2.52, 25.8], [-12.65, 3.13, 25.44], [-11.77, 7.76, 25.09], [-9.42, 0.06, 24.42], [-10.0, 5.74, 24.11], [-13.78, 6.21, 23.98], [-7.67, -1.76, 23.61], [-11.44, -1.33, 23.3], [-7.29, 0.86, 22.74], [-11.03, 1.31, 22.54], [-11.68, 7.08, 22.47], [-9.34, -0.69, 21.8], [-9.49, 7.71, 20.96], [-11.46, -2.25, 20.73], [-1.5, 0.35, 35.95], [-5.36, 0.97, 35.53], [-5.55, 9.37, 34.69], [-3.1, 1.54, 34.09], [-3.91, 7.35, 33.86], [-7.56, 7.78, 33.67], [-1.44, -0.29, 33.25], [-5.17, 0.18, 32.88], [-1.01, 2.44, 32.56], [-4.78, 2.97, 32.44], [-5.42, 8.67, 32.0], [-3.07, 0.96, 31.43], [-2.09, 5.61, 31.14], [-6.0, 6.16, 30.74], [-3.13, 9.38, 30.59], [-5.11, -0.39, 30.19], [-4.13, 4.26, 29.93], [-3.69, 6.85, 29.31], [-2.44, 2.25, 28.97], [-6.2, 2.8, 28.89], [-2.05, 4.96, 28.46], [-5.75, 5.49, 28.1], [-1.6, 7.64, 27.67], [-5.36, 8.19, 27.6], [-4.11, 3.59, 27.25], [-3.67, 6.18, 26.63], [-0.81, 0.54, 26.35], [-4.75, 1.07, 25.97], [-1.83, 4.26, 25.81], [-5.71, 4.85, 25.43], [-4.84, 9.49, 25.13], [-2.5, 1.79, 24.51], [-3.06, 7.49, 24.14], [-6.84, 7.95, 23.97], [-0.72, -0.02, 23.7], [-4.5, 0.4, 23.34], [-14.21, -0.81, 22.87], [-4.13, 3.05, 22.64], [-4.72, 8.86, 22.53], [-2.38, 1.11, 21.9], [-2.55, 9.53, 21.0], [-4.36, -0.35, 20.7]], "largest_force_eV_per_A": 0.071}, "run_times": ["structure search with the learned potential PET-MAD and D3 (172 atoms): 221 s on 16 vCPUs (AMD EPYC).", "r²SCAN+rVV10 relaxation of a slab in our DFT code, 3 runs (84 to 172 atoms): 132 to 1,203 s each on 16 vCPUs (AMD EPYC, Intel Xeon).", "r²SCAN+rVV10 single point of a slab in our DFT code, 3 runs (84 to 172 atoms): 82 to 537 s each on 16 vCPUs (AMD EPYC, Intel Xeon)."]}